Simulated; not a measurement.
{"formula": "C14H14Br2N4Pb", "space_group": "P2/c", "property": "Bader charges", "method": {"name": "r²SCAN+rVV10, with Bader's analysis of the density", "program": "our DFT code", "known_error": "In our tests on over 100 crystals, our DFT code's and VASP's mean charges of an element differed by 0.01 e in the median, and by about 0.3 e at most, in perchlorates, where our DFT code's match a calculation with all the electrons."}, "notes": ["Sites are numbered by element in the order of the structure's list, and are given only where an element's atoms differ by 0.05 e or more.", "A Bader charge is not an oxidation state: in a salt it's usually smaller, and in an alloy it also counts how the atoms share the space.", "Our own script averages the atoms' charges, and gives any maximum of the density on a bond between two like atoms of a non-metal or metalloid to those atoms.", "The values leave out spin–orbit coupling.", "The remaining notes are on the crystal's structure and ground state.", "Without spin–orbit coupling, the gap in r²SCAN+rVV10 of a halide of Tl or Pb is typically about 10% too narrow."], "values": {"mean_charges_e": {"Pb": 1.23, "C": 0.24, "N": -1.07, "H": 0.07, "Br": -0.65}, "charges_of_unlike_sites_e": {"C1": 0.54, "C2": -0.03, "C3": 0.53, "C4": -0.02, "C5": -0.02, "C6": -0.04, "C7": 0.69, "N1": -1.34, "N2": -0.8, "H1": 0.08, "H2": 0.1, "H3": 0.08, "H4": 0.06, "H5": 0.08, "H6": 0.05, "H7": 0.05}, "mean_basin_volumes_Å3": {"Pb": 24.5, "C": 10.4, "N": 15.4, "H": 6.6, "Br": 40.0}}, "structure": {"cell": {"a": 15.198, "b": 4.114, "c": 16.477, "beta": 117.26}, "sites": [["Pb", "2e", 0, 0.1483, 0.25], ["C", "4g", 0.1302, 0.0537, 0.9847], ["C", "4g", 0.2045, 0.0971, 0.0731], ["C", "4g", 0.2341, 0.2295, 0.4441], ["C", "4g", 0.2982, 0.0321, 0.5978], ["C", "4g", 0.3124, 0.1982, 0.5304], ["C", "4g", 0.3584, 0.1725, 0.2616], ["C", "4g", 0.3786, -0.0055, 0.6914], ["N", "4g", 0.144, 0.1066, 0.421], ["N", "4g", 0.4634, 0.1143, 0.707], ["H", "4g", 0.0567, 0.1532, 0.9636], ["H", "4g", 0.1879, 0.2305, 0.1211], ["H", "4g", 0.2423, 0.3597, 0.3905], ["H", "4g", 0.294, 0.0633, 0.2641], ["H", "4g", 0.3839, 0.3024, 0.5465], ["H", "4g", 0.3403, 0.4286, 0.2444], ["H", "4g", 0.4227, -0.1572, 0.8283], ["Br", "4g", 0.1166, 0.3496, 0.7069]], "relaxed_in": "r²SCAN+rVV10", "starting_structure": "a measured one from the Crystallography Open Database"}, "ground_state": {"method": "r²SCAN+rVV10", "program": "our DFT code", "energy_above_hull_meV_per_atom": 220, "magnetic_order": "none"}, "notes_on_the_results": {"notes": ["The basins leave out 12% of the cell, where the density is under 0.001 electrons per bohr³."]}, "run_times": {"this_property": ["Our DFT code, r²SCAN+rVV10 single point with Bader charges (70 atoms, 48 k-points): 44 s on 16 vCPUs (AMD EPYC)."]}}